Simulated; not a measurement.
{"formula": "Ta2Mo", "space_group": "I4/mmm", "property": "orbital make-up of the electronic states", "method": {"name": "r²SCAN, with Löwdin's projections of the states", "program": "our DFT code", "known_error": "In our tests on 61 crystals, our DFT code and VASP agreed within 0.05 eV on a centre and 1 point on a share nine times in ten, but another choice of orbitals often changes a share by 10 to 60% of itself, and typically moves a centre by 0.1 eV, or by 0.3 for an early metal's d and 0.7 for a metal's p."}, "notes": ["Our DFT code projects the states on free atoms' orbitals, made orthogonal by Löwdin's method, and our own script averages over energy, so counts and shares are approximate.", "A shell's centre is the mean energy of the middle 80% of its filled states, over all its element's atoms, and its marks are the means around their 10% and 90% points. Its count includes its share of the bonds, so a formally empty shell has one too.", "Energies are from the Fermi level, and states are counted down to −17 eV. A shell may have gaps between its marks, so its centre is a mean and needn't be a level. Weight in a distant band can pull a mark far out, and the centre too.", "Densities of states are of both spins, and are converged to about 5%, except beside narrow peaks and in dips. Those at the Fermi level are averaged over about 0.1 eV, so beside a steep edge they take in its tail.", "The rest of the states lies in shells that aren't named, such as most elements' outer s, or in no orbital, as between the atoms. Most metals' empty p shells aren't projected on, so their neighbours' counts and shares take in part of that weight.", "These states are calculated without spin–orbit coupling, which would split Ta 5d."], "structure": {"cell": {"a": 3.231, "c": 9.835}, "sites": [["Ta", "4e", 0, 0, 0.3409], ["Mo", "2a", 0, 0, 0]], "relaxed_in": "r²SCAN", "starting_structure": "a calculated one from the Alexandria database"}, "values": {"filled_shells": {"Ta 5d": {"electrons_per_atom": 3.9, "centre_eV": -1.91, "lower_mark_eV": -3.9, "upper_mark_eV": -0.4}, "Mo 4d": {"electrons_per_atom": 5.4, "centre_eV": -1.95, "lower_mark_eV": -3.9, "upper_mark_eV": -0.4}}, "states_at_the_fermi_level_per_eV_per_atom": 0.92, "mean_states_per_eV_per_atom_in_ranges_from_the_fermi_level": {"−1.5 to 0 eV": 1.33, "−0.3 to 0 eV": 1.14, "0 to 0.3 eV": 0.7, "0 to 1.5 eV": 0.42}, "shares_at_the_fermi_level_percent": {"Ta 5d": 51, "Mo 4d": 35, "the rest": 14}, "states_at_the_fermi_level_per_eV_per_atom_of_its_element": {"Ta 5d": 0.7, "Mo 4d": 0.96}}, "ground_state": {"method": "r²SCAN", "program": "our DFT code", "energy_above_hull_meV_per_atom": 0, "magnetic_order": "none"}, "notes_on_the_results": {"notes": ["Within 1.5 eV of the Fermi level the density of states, per eV and atom and averaged over about 0.1 eV, is highest (1.51) at −0.55 eV. It stays above half of that from −2.18 to +0.13 eV. Within 1.5 eV of the Fermi level it is lowest (0.30) at +0.90 eV."]}, "run_times": {"this_property": ["Our DFT code, r²SCAN single point with density of states (3 atoms, 12×12×12 k-mesh, 21×21×21 k-mesh for the density of states): 18 s on 4 vCPUs (AMD EPYC)."]}}